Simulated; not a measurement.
{"formula": "LiMnF4·H2O", "space_group": "Pnma", "property": "magnetic ordering temperature, exchange couplings and magnons", "method": {"name": "r²SCAN+U (U = 1.7 eV on Mn) fit to collinear orders' energies, with a classical Monte Carlo", "program": "The DFT code and UppASD 6.0.2", "known_error": "On oxides and fluorides with a U it was mostly too low, and came within a quarter of the measured ordering temperature for 7 of 9 in our first test but only 1 of 11 in a second, where it gave 0.1 to 2 times the measured one, and it was far too high for a ferromagnetic iodide."}, "notes": ["These values belong to the calculated collinear order, which may well not be the real one, and another order would have others.", "The couplings are from the energies of collinear orders, with the relaxed crystal held. 15 runs were made, in cells of up to 72 atoms. The k-meshes have 16 to 36 points.", "The Curie–Weiss temperature is much rougher than an ordering temperature, and can have the wrong sign where couplings compete.", "A coupling's neighbours are the number of such pairs that an atom of its first site has, on average.", "With the same couplings, quantum spins S would have mean-field and Curie–Weiss temperatures (S + 1)/S times as large as these classical ones.", "With a U the couplings and magnons may still be too strong. Classical spins order too low, which can hide that in the temperature.", "The remaining notes are on the crystal's structure and ground state.", "In our tests on five chlorides and bromides, the gap in r²SCAN with a U was up to 1.5 eV too narrow. We have tested no fluoride, whose gap may be several eV too narrow.", "r²SCAN+U can choose the wrong magnetic order, or give one to a crystal that really has none."], "caution": "Some of these results are doubtful; see the notes after them.", "structure": {"cell": {"a": 5.321, "b": 12.256, "c": 5.422}, "sites": [["Li", "4c", 0.2084, 0.25, 0.2694], ["Mn", "4a", 0, 0, 0], ["O", "4c", 0.4503, 0.25, 0.9565], ["H", "8d", 0.1029, 0.6864, 0.3642], ["F", "8d", 0.0364, 0.6407, 0.8885], ["F", "8d", 0.2198, 0.544, 0.3163]], "relaxed_in": "r²SCAN+U (U = 1.7 eV on Mn)", "starting_structure": "a calculated one from the Materials Project"}, "values": {"curie_temperature_K": 33, "mean_field_temperature_K": 69, "curie_weiss_temperature_K": 69, "model_keeps_the_order": true, "magnon_bandwidth_meV": 18, "spin_wave_stiffness_meV_Å2": 9.1, "exchange_stiffness_pJ_per_m": 0.16, "mean_spins_with_what_they_induce_μB": {"Mn": 4.0}, "chief_couplings": [{"pair": "Mn–Mn", "distance_Å": 3.8, "neighbours": 4, "J_meV": 4.39}, {"pair": "Mn–Mn", "distance_Å": 5.32, "neighbours": 2, "J_meV": 0.27}, {"pair": "Mn–Mn", "distance_Å": 5.42, "neighbours": 2, "J_meV": 0.18}, {"pair": "Mn–Mn", "distance_Å": 6.13, "neighbours": 2, "J_meV": 0.04}, {"pair": "Mn–Mn", "distance_Å": 7.21, "neighbours": 8, "J_meV": 0.0}, {"pair": "Mn–Mn", "distance_Å": 7.6, "neighbours": 2, "J_meV": -0.29}]}, "ground_state": {"method": "r²SCAN+U", "program": "dft", "energy_above_hull_meV_per_atom": 0, "magnetic_order": "ferromagnetic", "kind_of_order_is_decided_in_this_method": false}, "notes_on_the_results": {"notes": ["They are fitted to E = −Σ J e·e over pairs of unit vectors, so a positive J favours parallel spins. There are 7 couplings, out to 7.6 Å, which take in those of longer bonds. The fit misses the energies by 0.00 meV per spin, where those energies span 18 meV per spin.", "All of one atom's couplings add up to: Mn +17.9 meV.", "In the model this order is stable against every small turn, so no spiral, canting or other order lies lower.", "In one direction its order has next to no stiffness, since its layers or chains are hardly coupled or since couplings cancel, and a lone layer or chain of such spins never quite orders. So the Monte Carlo's figure is only an estimate: the temperature at which the order spreads across the finite sample that was simulated, or across one of its layers. Whether and where the real crystal orders would depend on its anisotropy and on quantum fluctuations, which are left out.", "The magnons are from linear spin-wave theory without anisotropy. Their stiffness is the geometric mean of three principal values that run from 0.79 to 31 meV Å².", "The remaining notes are on the crystal's structure and ground state.", "The magnetic order is undecided, since the lowest states are too close to rank with confidence.", "The gap depends on the order: in r²SCAN+U and on the same k-points, another state, with opposed spins and no net moment, has a gap that is 0.06 eV wider."]}, "run_times": {"this_property": ["r²SCAN+U single point, 15 runs (spin-polarised): from 13 s (36 atoms, 36 k-points) to 54 s (72 atoms, 16 k-points) on 16 vCPUs, summing to 6.5 min.", "UppASD, classical Heisenberg Monte Carlo temperature scan with the model's ground state and spin waves (4 spins and 40 couplings per cell, supercells of some thousands of spins): 40 s on 16 vCPUs (AMD EPYC).", "Together these used 1.9 vCPU-hours."]}}